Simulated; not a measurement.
{"formula": "Cs3AcTh2Te6", "space_group": "C2/m", "property": "relaxed structure and formation energy", "method": {"name": "r²SCAN+rVV10", "program": "our DFT code", "known_error": "On compounds with a large volume per atom in our tests, it missed measured formation enthalpies by 0.06 eV per atom and volumes by 1.7% on average."}, "notes": ["A learned potential took the relaxation's first steps, and DFT finished it. No distortion of lower symmetry was looked for, except any that an order of spins or orbitals brings, so the crystal may be unstable against one.", "The values with spin–orbit coupling rest on a further run, with no atom moved. All the others leave it out. In our tests on ThN and ThTe, the coupling raised the formation energy by 0.01 eV per atom in our DFT code, but by 0.06 and 0.03 in VASP.", "The hull is built from a list of measured and predicted phases of these elements, in the same method. Most of those were relaxed by a learned potential and then loosely by DFT, which in a few left the potential's cell as it was.", "In our tests the cohesive energies of Th to Cm missed by up to 1 eV per atom.", "The states at the Fermi level are averaged over about 0.1 eV.", "A label such as Cs1 counts that element's sites, in the structure's order.", "The formation energy is relative to bcc Cs, fcc Ac, fcc Th and trigonal Te.", "Our list of phases has no other structure of this formula, so none was compared."], "values": {"formation_energy_eV_per_atom": -1.507, "energy_above_hull_meV_per_atom": 32, "cohesive_energy_eV_per_atom": 4.33, "band_gap_eV": 0.0, "states_at_fermi_level_per_eV_per_atom": 0.58, "unenhanced_sommerfeld_coefficient_mJ_per_K2_per_mol_of_atoms": 1.36, "density_g_per_cm3": 6.19, "volume_Å3_per_atom": 41.49, "magnetic_order": "none", "formation_energy_with_spin_orbit_eV_per_atom": -1.502, "band_gap_with_spin_orbit_eV": 0.0, "states_at_fermi_level_with_spin_orbit_per_eV_per_atom": 0.57, "dimensions_of_bonding": 3, "is_polar": false, "nearest_neighbours_Å": {"Th–Te": 3.18, "Ac–Te": 3.32, "Cs–Te": 3.7}, "neighbours": {"Cs1": "6 Te (2 at 3.70 and 4 at 3.81 Å) [CsTe₆ octahedron, angles 74 to 106°]", "Cs2": "6 Te (2 at 3.73, 2 at 3.78 and 2 at 3.81 Å) [CsTe₆ octahedron, angles 74 to 108°]", "Ac": "6 Te (2 at 3.32 and 4 at 3.33 Å) [AcTe₆ octahedron]", "Th": "6 Te (2 at 3.18 and 4 at 3.19 Å) [ThTe₆ octahedron, angles 87 to 93°]", "Te1": "2 Th at 3.18 Å, 1 Ac at 3.32 Å and 3 Cs (1 at 3.70 and 2 at 3.78 Å)", "Te2": "2 Th at 3.19 Å, 1 Ac at 3.33 Å and 3 Cs (1 at 3.73 and 2 at 3.81 Å)"}, "lowest_mixture_of_other_formulas": [{"formula": "Cs2ThTe3", "space_group": "C2/m", "share_of_atoms": 0.5, "formation_energy_eV_per_atom": -1.466, "structure_is_from": "Alexandria"}, {"formula": "CsAcTe2", "space_group": "R-3m", "share_of_atoms": 0.333, "formation_energy_eV_per_atom": -1.78, "structure_is_by_analogy": true}, {"formula": "ThTe", "space_group": "Pm-3m", "share_of_atoms": 0.167, "formation_energy_eV_per_atom": -1.277, "structure_is_from": "the Materials Project"}], "energy_above_that_mixture_meV_per_atom": 32}, "structure": {"cell": {"a": 7.993, "b": 13.846, "c": 9.384, "beta": 106.52}, "sites": [["Cs", "2a", 0, 0, 0], ["Cs", "4g", 0, 0.3386, 0], ["Ac", "2d", 0, 0.5, 0.5], ["Th", "4h", 0, 0.1674, 0.5], ["Te", "4i", 0.2189, 0, 0.7016], ["Te", "8j", 0.2423, 0.3262, 0.7045]], "relaxed_in": "r²SCAN+rVV10", "before_relaxation": {"source": "a calculated one from the Alexandria database", "space_group": "C2/m", "cell": {"a": 8.064, "b": 13.969, "c": 9.476, "beta": 106.51}, "sites": [["Cs", "2a", 0, 0, 0], ["Cs", "4g", 0, 0.3375, 0], ["Ac", "2d", 0, 0.5, 0.5], ["Th", "4h", 0, 0.1672, 0.5], ["Te", "4i", 0.2177, 0, 0.6996], ["Te", "8j", 0.2417, 0.3258, 0.7015]]}}, "notes_on_the_results": {"notes": ["Through its 6 Te, Ac shares edges with 6 Th. Through its 6 Te, Th shares edges with 3 Ac and 3 Th. That count leaves out Cs.", "Actinium and thorium have no stable isotopes, so this crystal is radioactive.", "No lower state came from starting with parallel or opposed spins."]}, "run_times": {"relaxation_and_ground_state": ["The learned potential PET-MAD, first guess at the structure, which DFT may not use (12 atoms): 13 s on 4 vCPUs (AMD EPYC).", "Our DFT code, r²SCAN+rVV10 single point (12 atoms, 3×3×3 k-mesh, spin-polarised): 4.0 min on 4 vCPUs (Intel Xeon).", "Our DFT code, r²SCAN+rVV10 single point, 10 runs (light settings): from 16 s (12 atoms, 80 k-points) to 3.9 min (24 atoms, 40 k-points, spin-polarised) on 16 vCPUs, summing to 12 min.", "Our DFT code, r²SCAN+rVV10 relaxation, 2 runs (12 atoms): 43 s (200 k-points, 3 steps) and 4.5 min (100 k-points, 8 steps) on 16 vCPUs.", "Our DFT code, r²SCAN+rVV10 single point with band energies (12 atoms, 100 k-points, bands at 166 k-points): 95 s on 16 vCPUs (Intel Xeon).", "Our DFT code, r²SCAN+rVV10 single point with density of states (12 atoms, 45 k-points, 360-point k-mesh for the density of states): 28 s on 16 vCPUs (AMD EPYC).", "Our DFT code, r²SCAN+rVV10+SOC single point with density of states (12 atoms, 45 k-points, 360-point k-mesh for the density of states): 19 min on 16 vCPUs (Intel Xeon).", "Together these used 11 vCPU-hours."]}}